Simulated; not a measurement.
{"formula": "Rb6SnF12", "space_group": "R-3", "property": "band gap", "method": {"name": "HSE06, without phonons or spin–orbit coupling", "program": "dft", "known_error": "In our tests HSE06 and r²SCAN disagreed on which magnets are half-metals, as on Co₂MnSi and Co₂FeSi, and we have no test of one spin's gap against measurement."}, "notes": ["HSE06 exaggerates a metal's splitting of the spins, and can make a half-metal of one that really has no such gap, or no moments.", "The calculation keeps the crystal's symmetry, so it could miss a gap that needs orbitals or charges to order, or atoms to pair.", "The remaining notes are on the crystal's structure and ground state.", "r²SCAN can give a metal moments that are too large, or that the real one lacks, and can choose the wrong order."], "caution": "The crystal's structure or ground state is in some doubt; see the notes after the results.", "structure": {"cell": {"a": 11.566, "c": 10.852}, "sites": [["Rb", "18f", 0.0689, 0.4791, 0.3191], ["Sn", "3a", 0, 0, 0], ["F", "18f", 0.0416, 0.1584, 0.8984], ["F", "18f", 0.0761, 0.2568, 0.3955]], "relaxed_in": "r²SCAN", "starting_structure": "a calculated one from the Alexandria database"}, "values": {"band_gap_eV": 0.0, "gap_of_one_spin_eV": 7.59, "sizes_of_the_largest_moments_within_atomic_spheres_μB": {"F": 0.34}}, "ground_state": {"method": "r²SCAN", "program": "dft", "energy_above_hull_meV_per_atom": 69, "band_gap_eV": 0.0, "band_gap_with_spin_orbit_eV": 0.0, "magnetic_order": "ferromagnetic", "kind_of_order_is_decided_in_this_method": false}, "notes_on_the_results": {"notes": ["It is a half-metal in HSE06: the majority spin has a gap of 7.59 eV, with the Fermi level about 2.8 eV above the gap's lower edge.", "In r²SCAN it is a half-metal too.", "The remaining notes are on the crystal's structure and ground state.", "The magnetic order is undecided, since the lowest states are too close to rank with confidence.", "The ground state's Fermi level lies less than 0.1 eV above a gap of about 1.1 eV, with 1 electron between them for every 19 atoms, and less than 0.1 eV below a gap of about 4.6 eV, with 2 holes between them for every 19 atoms. The crystal's carriers and moments are those of holes in its anions' p bands. A functional without exact exchange spreads such holes too far, and so can a hybrid on the same symmetric structure. A real crystal would probably trap them, on single anions or in bonds between two, and not be a magnetic metal."]}, "run_times": {"this_property": ["HSE06 single point with band energies (19 atoms, 54 k-points, bands at 4 k-points, spin-polarised): 2.1 min on 16 vCPUs (Intel Xeon)."]}}